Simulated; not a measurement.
{"formula": "Tl2AgICl6", "space_group": "C2/m", "property": "electric field gradients and quadrupole couplings", "method": {"name": "r²SCAN+rVV10", "program": "dft", "known_error": "In our tests on 74 crystals, 83 quadrupole couplings of various elements lay typically 10% from the measured ones, and within 25% four times in five, though small ones can be far off."}, "notes": ["The gradients are for atoms at rest. Vzz is the tensor's principal value of largest size. A coupling is the size of eQVzz/h, for the isotope's tabulated quadrupole moment Q (Stone, IAEA, INDC(NDS)-0833, 2021). A site's number counts its element's sites in the structure's order.", "Spin–orbit coupling is left out, which can move the gradients at and beside Tl and I. In our tests it moved some heavy elements' by next to nothing, and Bi's in Bi₂Se₃ by over half.", "We haven't compared a gradient at Tl with measurement, so the known error doesn't cover it.", "The remaining notes are on the crystal's structure and ground state.", "r²SCAN+rVV10 puts Cu's and Ag's filled d levels too high, so such a compound's gap is typically 1 to 2 eV too narrow, and can close."], "caution": "The crystal's structure or ground state is in some doubt; see the notes after the results.", "structure": {"cell": {"a": 10.543, "b": 10.493, "c": 6.876, "beta": 125.98}, "sites": [["Tl", "4g", 0, 0.2282, 0], ["Ag", "2c", 0, 0, 0.5], ["I", "2d", 0, 0.5, 0.5], ["Cl", "4h", 0, 0.2549, 0.5], ["Cl", "4i", 0.1456, 0, 0.9335], ["Cl", "4i", 0.2947, 0, 0.5832]], "relaxed_in": "r²SCAN+rVV10", "starting_structure": "a calculated one from the Alexandria database"}, "values": {"sites": {"Tl": {"Vzz_1e21_V_per_m2": 14.3, "asymmetry": 0.7}, "Ag": {"Vzz_1e21_V_per_m2": -12.4, "asymmetry": 0.16}, "I": {"Vzz_1e21_V_per_m2": -168, "asymmetry": 0.07, "isotope": "127I", "quadrupole_coupling_size_MHz": 2794, "highest_NQR_line_MHz": 837}, "Cl1": {"Vzz_1e21_V_per_m2": 23.4, "asymmetry": 0.14, "Vzz_axis": "along b (along its bonds to Ag and I)", "isotope": "35Cl", "quadrupole_coupling_size_MHz": 46.2, "highest_NQR_line_MHz": 23.2}, "Cl2": {"Vzz_1e21_V_per_m2": 7.99, "asymmetry": 0.56, "Vzz_axis": "towards a neighbouring Ag", "isotope": "35Cl", "quadrupole_coupling_size_MHz": 15.8, "highest_NQR_line_MHz": 8.28}, "Cl3": {"Vzz_1e21_V_per_m2": 23.4, "asymmetry": 0.11, "Vzz_axis": "towards a neighbouring I", "isotope": "35Cl", "quadrupole_coupling_size_MHz": 46.2, "highest_NQR_line_MHz": 23.2}}}, "ground_state": {"method": "r²SCAN+rVV10", "program": "dft", "energy_above_hull_meV_per_atom": 93, "magnetic_order": "none"}, "notes_on_the_results": {"notes": ["By Löwdin's projections, Cl1's p orbital along the axis of Vzz holds 1.55 electrons, and the two across it 1.92 each on average; Cl2's p orbital along the axis of Vzz holds 1.77 electrons, and the two across it 1.87 each on average; Cl3's p orbital along the axis of Vzz holds 1.54 electrons, and the two across it 1.93 each on average. These counts move charge from anions to cations, so they compare only between sites with like neighbours, and to about 0.03 electron. In our tests such counts followed large changes of a gradient, but not always those of about 10%.", "The remaining notes are on the crystal's structure and ground state.", "The crystal's relaxation moved far from the starting structure.", "The crystal's relaxation began in space group Cm with 10 atoms in the primitive cell, and ended within 0.03 Å of the higher symmetry of space group C2/m."]}, "run_times": {"this_property": ["r²SCAN+rVV10 single point with electric field gradients (10 atoms, 144 k-points): 16 s on 16 vCPUs (Intel Xeon).", "r²SCAN+rVV10 single point (10 atoms, 144 k-points): 18 s on 16 vCPUs (AMD EPYC).", "Together these used 9.1 vCPU-minutes."]}}